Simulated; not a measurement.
{"material": "amorphous B₆₉P₂₃Sr₈ oxide", "family": "silicate glasses and oxynitrides", "design": {"base": "B", "second": "P", "second_percent": 23, "third": "Sr", "third_percent": 8, "fourth": null, "fourth_percent": 0, "nitrogen": 0}, "nominal_atomic_percent": {"B": 25.65, "O": 62.83, "P": 8.55, "Sr": 2.97}, "method": "One cell of this glass, which learned potentials quenched from the melt and DFT then relaxed. One cell's values scatter about the glass's. Springs kept the hot anions from pairing. So fast a quench leaves more disorder than a real glass has, and the composition may really crystallise or unmix. VASP then calculated the cells in r²SCAN+rVV10 at one k-point, without spin. A cell counts as relaxed if no force is over 0.15 eV/Å. A learned potential proposes how the ions follow a strain or a field, and directions in which it slides are pinned. That can leave one cell's modulus a fifth too high. The moduli are Voigt's averages, an upper bound. Neighbours are counted within 1.32 times the cation's usual distance to its three nearest anions, and their means are over the cations. The mean bond length averages each kind of bond's median. The formation energy is from the elements' crystals and molecules, whose runs had their own cutoff and k-meshes, with no correction. The electrons' responses are plain r²SCAN's. The spectrum is of independent electrons on a finer mesh, with the empty bands raised by HSE06's shift. Tauc's line is fitted where α is 30,000 to 200,000 per cm, and no gap is given where it ends well below the cells' lowest transitions. The index is at 633 nm, from ε∞ in a finite field, with that spectrum's dispersion.", "check_against_measurements": {"summary": "Against measurements on dense films and bulk glasses of oxides and oxynitrides, this method's mean error, and its root-mean-square error in a change, were: density 1% low and 5% (45 cases); Young's modulus 18% low and 21% (29 cases); index 1% high and 3% (34 cases); dielectric constant κ 3% low and 37% (76 cases); Tauc gap 13% low and 23% (31 cases, and 1 with no value). Over amorphous materials of all sorts, they were 1% high and 2% for 50 bond lengths, and 1% high and 13% for 53 coordination numbers. No formation energy or thermal conductivity was compared.", "properties": {"density": {"bar": "met", "least_change_taken_as_resolved": "12%"}, "Young's modulus": {"bar": "missed, with an error in a change of 21% (23% among films), against a bar of 11% and 64% for predicting no change", "least_change_taken_as_resolved": "26%"}, "refractive index": {"bar": "missed, with an error in a change of 4.1% among films, against a bar of 3.5% and 19% for predicting no change", "least_change_taken_as_resolved": "7%"}, "dielectric constant κ": {"bar": "missed, with an error in a change of 37% (45% among films), against a bar of 15% and 90% for predicting no change", "least_change_taken_as_resolved": "57%"}, "Tauc gap": {"bar": "missed, with an error in a change of 23%, against a bar of 9% and 39% for predicting no change", "least_change_taken_as_resolved": "26%"}, "mean bond length": {"bar": "missed, with an error in a change of 2.7% among films, against a bar of 2% and 22% for predicting no change", "least_change_taken_as_resolved": "4%"}, "mean coordination number": {"bar": "missed, with an error in a change of 13% (15% among films), against a bar of 10% and 69% for predicting no change", "least_change_taken_as_resolved": "17%"}}}, "atoms_in_the_cell": {"B": 26, "O": 62, "P": 8, "Sr": 3}, "density_g_per_cm3": 2.431, "mean_coordination": 3.676, "mean_bond_length_angstrom": 1.609, "formation_energy_ev_per_atom": -2.545, "static_dielectric_constant": 4.483, "refractive_index": 1.525, "tauc_gap_ev": 7.689, "electronic_dielectric_constant": 2.299, "hse06_gap_between_levels_at_gamma_ev": 6.628, "failures": ["It gave no elastic constants. They came out unstable, which this method's noise can cause."], "structure_from_the_learned_potential": {"cubic_cell_side_angstrom": 10.666, "positions_angstrom": {"B": [[7.489, 5.859, 8.625], [3.629, 2.078, 3.624], [10.666, 2.839, 9.66], [2.781, 2.293, 5.99], [5.477, 1.696, 1.879], [1.426, 7.321, 8.431], [9.43, 7.501, 0.405], [1.859, 0.087, 10.283], [8.642, 5.495, 1.642], [7.054, 7.016, 5.192], [9.338, 3.205, 1.014], [2.6, 6.497, 1.984], [8.436, 9.766, 0.422], [3.81, 4.857, 0.431], [8.155, 6.421, 3.799], [7.867, 1.239, 1.45], [1.158, 7.305, 0.094], [9.035, 9.626, 7.34], [0.197, 10.188, 4.761], [3.603, 4.761, 6.172], [0.776, 9.073, 6.899], [10.414, 6.243, 4.973], [5.923, 4.408, 9.774], [2.846, 1.341, 8.413], [10.074, 0.57, 9.968], [2.438, 3.303, 9.621]], "O": [[10.236, 3.574, 0.058], [9.027, 1.863, 1.125], [7.19, 5.705, 4.794], [3.744, 5.915, 1.268], [0.934, 7.148, 4.624], [1.189, 3.143, 9.087], [5.36, 7.752, 3.035], [6.793, 1.983, 1.835], [8.365, 8.387, 0.565], [3.796, 1.965, 4.96], [2.375, 2.056, 3.05], [7.758, 6.179, 2.429], [0.571, 0.239, 10.645], [9.533, 9.819, 4.697], [1.025, 9.757, 5.743], [4.841, 9.102, 0.245], [0.688, 4.966, 5.073], [9.981, 1.712, 9.244], [8.541, 1.453, 4.583], [6.317, 7.51, 6.263], [7.201, 5.093, 7.417], [8.702, 0.156, 6.753], [0.646, 6.173, 8.27], [1.433, 2.113, 5.404], [10.662, 2.789, 3.411], [8.882, 6.242, 8.587], [6.981, 10.179, 5.021], [5.527, 3.747, 8.629], [10.612, 7.967, 10.62], [4.924, 0.888, 0.879], [4.735, 2.245, 2.855], [8.718, 4.134, 1.786], [3.331, 2.348, 9.242], [6.412, 2.946, 6.356], [10.311, 9.28, 7.646], [2.91, 7.826, 2.523], [9.51, 5.974, 3.954], [1.431, 6.635, 1.205], [2.701, 10.428, 0.662], [1.999, 7.463, 9.658], [2.94, 3.648, 6.431], [0.7, 0.368, 3.785], [3.041, 5.859, 5.508], [9.044, 10.334, 10.009], [3.0, 1.325, 7.069], [9.89, 4.271, 7.344], [6.617, 7.096, 8.706], [5.121, 4.425, 0.206], [8.104, 8.664, 7.606], [7.855, 7.723, 4.365], [3.744, 8.842, 4.706], [9.303, 6.171, 0.668], [7.075, 5.13, 9.823], [7.776, 10.534, 1.339], [2.723, 4.317, 10.483], [4.167, 9.959, 2.563], [4.891, 5.015, 6.59], [9.835, 6.571, 6.274], [2.297, 0.229, 8.997], [5.656, 9.297, 7.9], [1.68, 8.18, 7.398], [2.342, 5.549, 3.148]], "P": [[4.086, 8.462, 3.312], [6.614, 8.212, 7.614], [8.331, 0.112, 5.176], [1.046, 1.901, 3.918], [1.815, 5.873, 4.538], [6.038, 4.111, 7.172], [9.967, 5.727, 7.591], [4.196, 10.18, 1.008]], "Sr": [[6.072, 7.087, 0.865], [8.825, 3.703, 5.074], [4.826, 10.526, 5.986]]}}, "structure_relaxed_by_dft": {"cubic_cell_side_angstrom": 10.681, "positions_angstrom": {"B": [[7.51, 5.864, 8.649], [3.631, 2.062, 3.621], [10.678, 2.873, 9.598], [2.796, 2.29, 5.997], [5.459, 1.671, 1.849], [1.451, 7.33, 8.457], [9.442, 7.517, 0.348], [1.839, 0.084, 10.3], [8.665, 5.511, 1.631], [7.065, 7.029, 5.196], [9.343, 3.227, 0.956], [2.589, 6.513, 2.03], [8.442, 9.784, 0.331], [3.804, 4.885, 0.448], [8.164, 6.423, 3.81], [7.865, 1.243, 1.382], [1.173, 7.323, 0.1], [9.051, 9.618, 7.371], [0.201, 10.207, 4.784], [3.621, 4.769, 6.168], [0.791, 9.079, 6.917], [10.418, 6.234, 5.009], [5.935, 4.437, 9.794], [2.856, 1.339, 8.429], [10.083, 0.596, 9.92], [2.457, 3.314, 9.627]], "O": [[10.223, 3.603, 10.663], [9.021, 1.883, 1.059], [7.195, 5.709, 4.805], [3.726, 5.928, 1.308], [0.928, 7.151, 4.668], [1.216, 3.158, 9.07], [5.378, 7.781, 3.049], [6.776, 1.966, 1.774], [8.366, 8.401, 0.464], [3.806, 1.953, 4.959], [2.365, 2.055, 3.06], [7.789, 6.194, 2.431], [0.547, 0.267, 10.632], [9.55, 9.833, 4.729], [1.036, 9.764, 5.756], [4.795, 9.073, 0.266], [0.69, 4.96, 5.114], [10.005, 1.735, 9.186], [8.578, 1.456, 4.642], [6.34, 7.525, 6.28], [7.22, 5.095, 7.436], [8.718, 0.139, 6.786], [0.651, 6.193, 8.288], [1.44, 2.114, 5.411], [10.675, 2.802, 3.432], [8.903, 6.256, 8.613], [7.011, 10.196, 5.044], [5.517, 3.796, 8.644], [10.638, 7.977, 10.597], [4.896, 0.846, 0.868], [4.728, 2.221, 2.833], [8.743, 4.148, 1.759], [3.344, 2.344, 9.266], [6.421, 2.951, 6.398], [10.329, 9.258, 7.656], [2.914, 7.819, 2.621], [9.519, 5.967, 3.987], [1.427, 6.699, 1.244], [2.671, 10.41, 0.666], [2.031, 7.449, 9.688], [2.965, 3.651, 6.427], [0.692, 0.381, 3.806], [3.043, 5.862, 5.505], [9.052, 10.368, 9.938], [3.01, 1.33, 7.083], [9.919, 4.264, 7.426], [6.624, 7.091, 8.718], [5.129, 4.494, 0.211], [8.109, 8.661, 7.629], [7.869, 7.736, 4.368], [3.805, 8.881, 4.749], [9.317, 6.196, 0.654], [7.108, 5.13, 9.848], [7.792, 10.549, 1.262], [2.736, 4.333, 10.494], [4.144, 9.96, 2.572], [4.911, 5.027, 6.589], [9.833, 6.536, 6.309], [2.302, 0.23, 9.019], [5.663, 9.288, 7.928], [1.7, 8.196, 7.429], [2.294, 5.545, 3.172]], "P": [[4.106, 8.482, 3.354], [6.625, 8.212, 7.634], [8.357, 0.11, 5.211], [1.041, 1.908, 3.931], [1.799, 5.876, 4.566], [6.047, 4.129, 7.189], [9.991, 5.725, 7.638], [4.161, 10.162, 1.019]], "Sr": [[6.066, 7.091, 0.886], [8.851, 3.705, 5.132], [4.875, 10.576, 6.028]]}}, "run_times": ["melt and quench on the learned potential PET-MAD-S 1.6 (with VASP's single points, to correct its pressure), 6 runs (99 to 100 atoms): 6,708 to 10,447 s each on 4 vCPUs (AMD EPYC).", "r²SCAN+rVV10 relaxation in VASP, 6 runs (99 to 100 atoms): 218 to 578 s each on 16 vCPUs (AMD EPYC).", "r²SCAN response to a field in VASP, 4 runs (99 to 100 atoms): 1,198 to 1,884 s each on 16 vCPUs (AMD EPYC).", "r²SCAN response to a field in VASP (again, by damped steps, as the Born charges had missed their sum rule), 2 runs (99 to 100 atoms): 1,043 to 1,877 s each on 16 vCPUs (AMD EPYC, Intel Xeon).", "r²SCAN+rVV10 force constants in VASP, 4 runs (99 to 100 atoms): 675 to 942 s each on 16 vCPUs (AMD EPYC).", "r²SCAN+rVV10 elastic constants in VASP, 5 runs (99 to 100 atoms): 787 to 1,000 s each on 16 vCPUs (AMD EPYC).", "HSE06 levels in VASP, 4 runs (99 to 100 atoms): 121 to 187 s each on 16 vCPUs (AMD EPYC).", "r²SCAN optical spectrum in VASP, 4 runs (99 to 100 atoms): 360 to 721 s each on 16 vCPUs (AMD EPYC).", "r²SCAN+rVV10 elastic constants in VASP, with no result: 819 s on 16 vCPUs (AMD EPYC)."]}